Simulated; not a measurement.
{"formula": "SrMg4Cu", "space_group": "Pmma", "property": "electric field gradients and quadrupole couplings", "method": {"name": "r²SCAN", "program": "dft", "known_error": "In our tests on 74 crystals, 83 quadrupole couplings of various elements lay typically 10% from the measured ones, and within 25% four times in five, though small ones can be far off."}, "notes": ["The gradients are for atoms at rest. Vzz is the tensor's principal value of largest size. A coupling is the size of eQVzz/h, for the isotope's tabulated quadrupole moment Q (Stone, IAEA, INDC(NDS)-0833, 2021). A site's number counts its element's sites in the structure's order."], "caution": "Some of these results are doubtful; see the notes after them.", "structure": {"cell": {"a": 8.762, "b": 4.32, "c": 7.823}, "sites": [["Sr", "2e", 0.25, 0, 0.4058], ["Mg", "2a", 0, 0, 0], ["Mg", "2f", 0.25, 0.5, 0.0422], ["Mg", "4j", 0.0677, 0.5, 0.7113], ["Cu", "2e", 0.25, 0, 0.8124]], "relaxed_in": "r²SCAN", "starting_structure": "a calculated one from the Alexandria database"}, "values": {"sites": {"Sr": {"Vzz_1e21_V_per_m2": 2.67, "asymmetry": 0.26, "isotope": "87Sr", "quadrupole_coupling_size_MHz": 19.7, "highest_NQR_line_MHz": 3.26}, "Mg1": {"Vzz_1e21_V_per_m2": -1.68, "asymmetry": 0.1, "isotope": "25Mg", "quadrupole_coupling_size_MHz": 8.09, "highest_NQR_line_MHz": 2.42}, "Mg2": {"Vzz_1e21_V_per_m2": 0.4, "asymmetry": 0.95, "isotope": "25Mg", "quadrupole_coupling_size_MHz": 1.92, "highest_NQR_line_MHz": 0.512}, "Mg3": {"Vzz_1e21_V_per_m2": 0.71, "asymmetry": 0.42, "isotope": "25Mg", "quadrupole_coupling_size_MHz": 3.43, "highest_NQR_line_MHz": 0.997}, "Cu": {"Vzz_1e21_V_per_m2": -0.98, "asymmetry": 0.91, "Vzz_axis": "along a", "isotope": "63Cu", "quadrupole_coupling_size_MHz": 5.19, "highest_NQR_line_MHz": 2.93}}}, "ground_state": {"method": "r²SCAN", "program": "dft", "energy_above_hull_meV_per_atom": 24, "magnetic_order": "none"}, "notes_on_the_results": {"notes": ["At Cu, a coarser mesh of k-points changes the gradient by 14%.", "By Löwdin's projections, Cu's d orbitals hold 9.85 electrons, and dxy + dx²−y² − (dxz + dyz)/2 − dz² is 0.00, with z along the axis of Vzz. These counts move charge from anions to cations, so they compare only between sites with like neighbours, and to about 0.03 electron. A positive imbalance makes Vzz more positive, but uneven p orbitals, which aren't counted, often outweigh it.", "At Sr, Mg1, Mg2 and Mg3, a coarser mesh of k-points may change the gradient by up to a quarter, or by 0.04 × 10²¹ V/m² where it is small.", "Where the asymmetry is near 1, Vzz's sign and axis say little."]}, "run_times": {"this_property": ["r²SCAN single point with electric field gradients, 2 runs (12 atoms): 10 s (320 k-points) and 17 s (660 k-points) on 16 vCPUs (AMD EPYC).", "r²SCAN single point (12 atoms, 320 k-points): 13 s on 16 vCPUs (AMD EPYC).", "Together these used 11 vCPU-minutes."]}}